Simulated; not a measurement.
{"property": "adsorption energy", "adsorbate": "W(NtBu)2(NMe2)2", "adsorbate_name": "bis(tert-butylimido)bis(dimethylamido)tungsten", "adsorbate_formula": "C12H30N4W", "surface": "bare MgO(100)", "series": ["Adsorption of compounds of W on bare MgO(100), changing the ligands", "Adsorption of W(NtBu)2(NMe2)2 on bare oxides, changing the oxide"], "definition": "The energy of the slab with one adsorbate, less those of the relaxed clean slab and the free adsorbate, so that a negative one means binding. It has no zero-point, thermal or spin–orbit term.", "method": "Plane-wave PAW DFT, with a dipole correction and Gaussian smearing of 0.01 eV, extrapolated to none. r²SCAN+rVV10 relaxed the slabs at a cutoff of 570 eV with the Γ point. rev-vdW-DF2, RPBE-D3, HSE06-D3 and ωB97M-V are self-consistent single points on those structures, at 510 eV (570 for ωB97M-V). D3 is the dftd3 library's, with zero damping for RPBE and Becke–Johnson damping for HSE06. The free adsorbate is in a box, at Γ, relaxed from a conformer that the learned potential OrbMol chose. The DFT code's cutoffs are the middle of a smooth edge, and its single points have its search for lower electronic states. The slab's runs have no spin, and that with the adsorbate was tested for a magnetic state.", "slab": "The slab was cut from the bulk crystal, with 3 planes, of which the lowest is held. Its back is bare and relaxed. Its pattern was then repeated in a wider cell. Its cell has 60 Mg and 60 O, and one adsorbate on one side, which is 0.57 per nm².", "search": "The learned potential PET-MAD with D3 and another learned potential proposed poses from 240 starts and 48 further moves. DFT took a few steps in 10 trials, and went on to relax 4. The search was for the whole molecule, and didn't look for its reactions, whose products may lie much lower. Starts were put in contact, so a barrier may lie between the gas and a structure here.", "known_errors": "Against 25 measured energies of small molecules on bare MgO, TiO₂ and ZnO, r²SCAN+rVV10 passed our check. It missed them by 0.12 eV on average (20% of their mean), always binding too strongly, and changes between like cases by 0.08 eV (23%). The other methods' errors in the energies were 9% in rev-vdW-DF2, 17% in RPBE-D3, 24% in HSE06-D3 and 19% in ωB97M-V. None of those adsorbates had W, so this case counts as unchecked. In 76 adsorptions of molecules on silicon and, less often, its oxide and nitride, mostly weak ones, the mean differences from our values corrected to CCSD(T) were 8% (0.05 eV) for r²SCAN+rVV10, 10% for rev-vdW-DF2, 12% for ωB97M-V, 15% for RPBE-D3 and 17% for HSE06-D3. In 70 random cases, two searches that were at least as thorough as this one differed by over 0.05 eV in five (by up to 1.2 eV, or about 50%), and in a sixth only one of them found a minimum with the molecule whole. So a lower structure is missed in a few per cent or more. In 25 cases, 1.3 to 2 times the area moved the energy by 0.02 eV on average (1%), and 0.19 at most. In 27 cases on nine crystalline faces, a slab half as thick again moved it by 0.01 eV on average (1%) and 0.08 at most, but on rutile TiO₂(110) the thickness moved it by up to 0.3 eV (12%).", "adsorption_energy_eV": {"r²SCAN+rVV10": -1.78, "rev-vdW-DF2": -1.3, "RPBE-D3": -1.88, "HSE06-D3": -2.18, "ωB97M-V": -1.93}, "agreement": "The 5 functionals agree on the sign. They span 0.88 eV, or 49% of r²SCAN+rVV10's value.", "log10_of_the_desorption_rate_per_s": {"about": "Only an estimate, which takes the binding energy for the barrier. Its prefactor of 1e16 per second is assumed, and could be off by two or three powers of ten. Each 0.1 eV of error in the energy is about another, and r²SCAN+rVV10 mostly binds too strongly, so the true rate is probably higher, and may lie outside the range. A reaction may come first.", "150 °C": {"r²SCAN+rVV10": -5, "range_over_the_functionals": [-10, 1]}, "300 °C": {"r²SCAN+rVV10": 0, "range_over_the_functionals": [-3, 5]}}, "in_r²SCAN+rVV10": {"geometry": {"about": "A bond here is a distance within 0.4 Å of the sum of two covalent radii, or 0.3 Å with H.", "binding": "Its W is bonded to 1 O of the surface; 3 of its N are each bonded to 1 Mg of the surface.", "bonds_to_the_surface": {"adsorbate W (which had bonds to 4 N) to surface O (which had bonds to 5 Mg)": {"ang": [2.12], "bond_index_ICOBI": [0.53]}, "adsorbate N (which had bonds to 2 C and 1 W) to surface Mg (which had bonds to 5 O)": {"ang": [2.18, 2.18], "bond_index_ICOBI": [0.12, 0.12]}, "adsorbate N (which had bonds to 1 C and 1 W) to surface Mg (which had bonds to 5 O)": {"ang": [2.45], "bond_index_ICOBI": [0.09]}}, "height_of_its_lowest_N_over_the_outermost_Mg_and_O_ang": 2.32, "its_most_changed_bonds_free_and_adsorbed_ang": {"W–N": [[1.965, 2.13], [1.965, 2.128], [1.766, 1.787], [1.766, 1.767]], "C–N": [[1.436, 1.467], [1.45, 1.463], [1.451, 1.463], [1.45, 1.457]], "C–H": [[1.088, 1.101], [1.098, 1.09], [1.088, 1.092], [1.088, 1.092]]}, "largest_move_in_the_slab_but_for_H_ang": {"O": 0.51}, "shortest_distance_to_its_periodic_images_ang": 5.37}, "parts_of_the_energy_eV": {"straining_the_slab": 0.95, "straining_the_adsorbate": 2.09, "between_its_periodic_images_without_the_slab": -0.01, "joining_the_two_in_those_shapes": -4.81}, "rVV10's_term_within_the_whole_eV": -1.0, "bader_charges_e": {"net_on_the_adsorbate's_atoms": -0.3, "at_its_closest_bonds_before_and_after": {"adsorbate W (which had bonds to 4 N)": [2.5, 2.54], "surface O (which had bonds to 5 Mg)": [-1.74, -1.58], "adsorbate N (which had bonds to 2 C and 1 W)": [-1.22, -1.25], "adsorbate N (which had bonds to 1 C and 1 W)": [-1.24, -1.21]}}, "dipole_of_the_free_adsorbate_debye": 0.48, "shift_of_the_vacuum_level_on_adsorption_eV": -0.21, "other_relaxed_structures": [{"binding": "2 of its N are each bonded to 1 Mg of the surface.", "closest_bonds": ["adsorbate N (which had bonds to 2 C and 1 W) to surface Mg (which had bonds to 5 O), 2.43 Å", "adsorbate N (which had bonds to 2 C and 1 W) to surface Mg (which had bonds to 5 O), 2.49 Å"], "energy_from_the_same_zero_eV": -1.17}], "structure": {"about": "In Å, from the slab's nearest atom, with z along the outward normal.", "cell_ang": [[13.266, 0.0, 0.0], [0.0, 13.266, 0.0], [0.0, 0.0, 28.0]], "adsorbate": ["W -0.41 0.13 2.08", "C -3.59 2.44 2.85", "C -3.26 0.94 2.93", "C -4.49 0.15 2.45", "C -2.98 0.57 4.38", "N -2.12 0.64 2.06", "H -3.81 2.72 1.82", "H -2.75 3.04 3.21", "H -4.47 2.66 3.45", "H -4.28 -0.92 2.39", "H -5.32 0.30 3.15", "H -4.81 0.53 1.48", "H -2.10 1.10 4.74", "H -2.79 -0.50 4.47", "H -3.83 0.83 5.00", "C -0.13 -1.22 5.87", "C 0.68 -0.18 5.08", "C 0.62 1.15 5.84", "C 2.14 -0.64 4.98", "N 0.11 -0.02 3.76", "H -1.17 -0.90 5.98", "H -0.11 -2.19 5.37", "H 0.30 -1.34 6.87", "H 1.21 1.92 5.33", "H -0.40 1.51 5.92", "H 1.03 1.02 6.84", "H 2.20 -1.60 4.47", "H 2.56 -0.76 5.98", "H 2.74 0.08 4.43", "C 0.58 -2.70 2.33", "N -0.57 -1.97 1.82", "C -1.76 -2.56 2.43", "H 0.57 -3.75 1.99", "H 1.52 -2.26 1.98", "H 0.60 -2.71 3.43", "H -1.78 -3.64 2.22", "H -2.66 -2.11 2.00", "H -1.79 -2.43 3.52", "C -0.01 3.12 2.39", "N 0.66 1.96 1.81", "C 2.02 1.92 2.33", "H -0.15 3.02 3.48", "H -0.99 3.25 1.93", "H 0.59 4.02 2.21", "H 2.55 1.04 1.98", "H 2.03 1.93 3.43", "H 2.58 2.80 1.99"], "nearest_atoms_of_the_slab": ["O 0.00 0.00 0.00", "Mg 0.64 2.08 -0.37", "Mg -0.72 -2.05 -0.36", "O -4.08 1.37 -0.54", "Mg -4.71 -0.66 -0.56", "Mg -2.16 0.72 -0.39", "Mg -3.37 3.35 -0.57", "O -1.40 2.68 -0.52", "O 2.63 1.32 -0.55", "O 1.31 -2.64 -0.55", "O -2.72 -1.31 -0.51", "Mg 3.28 3.34 -0.56", "Mg 0.62 -4.64 -0.57", "O -6.69 0.02 -0.52", "O -1.38 -4.00 -0.52", "Mg -6.03 2.02 -0.57", "O 1.30 4.03 -0.53", "Mg -0.71 4.67 -0.55", "Mg -3.37 -3.31 -0.55", "Mg 2.00 -0.67 -0.55", "O -5.36 4.01 -0.51", "Mg 3.27 -3.32 -0.57", "Mg 4.61 0.68 -0.57", "O -5.36 -2.64 -0.51", "O 2.61 -5.29 -0.51", "O 3.94 -1.32 -0.50", "Mg -2.04 -5.96 -0.56", "O -2.70 5.33 -0.51"]}}, "orbital_levels_from_the_vacuum_eV": {"about": "A thin slab's edges differ from a thick crystal's, and may be those of either face. An empty level within 1.2 eV of the vacuum is left out.", "r²SCAN+rVV10": {"clean_slab_over_the_whole_zone": {"highest_filled": -5.46, "lowest_empty": -1.36}, "free_adsorbate": {"highest_filled": -4.67}, "with_the_adsorbate_on_the_mesh": {"highest_filled": -4.81, "shares_of_those_on_the_adsorbate": [0.9]}}, "HSE06": {"clean_slab_over_the_whole_zone": {"highest_filled": -6.11, "lowest_empty": -1.22}, "free_adsorbate": {"highest_filled": -5.24}, "with_the_adsorbate_on_the_mesh": {"highest_filled": -5.4, "shares_of_those_on_the_adsorbate": [0.91]}}}, "runs_below": "They are those on the slab with its adsorbate, and any that ran out of memory. The references' had like inputs, and are left out with their warnings. The first steps were stopped after six on purpose, which the DFT code can call a failure.", "run_times": ["relaxations with a learned potential, and not DFT (167 atoms): 59 s on one shared H100.", "search for poses with the learned potential PET-MAD-S 1.6.0 and D3 (167 atoms): 2,549 s on 16 vCPUs (AMD EPYC).", "r²SCAN+rVV10 first steps from several poses in the DFT code, 3 runs (167 atoms): 571 to 1,076 s each on 8 vCPUs (AMD EPYC, Intel Xeon).", "r²SCAN+rVV10 relaxation, 4 runs (167 atoms): 76 to 1,536 s each on 8 vCPUs (AMD EPYC, Intel Xeon).", "run in the DFT code that needed more memory, 3 runs: 210 to 885 s each on 8 vCPUs (AMD EPYC, Intel Xeon).", "r²SCAN+rVV10 single point, 2 runs (167 atoms): 298 to 336 s each on 16 vCPUs (Intel Xeon).", "rev-vdW-DF2 and RPBE single points (167 atoms): 124 s on 8 vCPUs (Intel Xeon).", "HSE06 single point (167 atoms): 683 s on 8 vCPUs (AMD EPYC).", "ωB97M-V single point (167 atoms): 1,992 s on 16 vCPUs (Intel Xeon)."]}